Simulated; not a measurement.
{"formula": "Sn2SiS4", "space_group": "P2_1/c", "property": "surface energy and band edges", "of": {"face": "(1 0 0)", "termination": "Sn, with S at 0.52 Å beneath it as cut"}, "method": {"name": "r²SCAN+rVV10 on a slab, with HSE06 for the band edges that are marked so", "program": "dft", "known_error": "In our tests on ten faces, ionisation energies were on average 0.4 eV off in HSE06 and 0.8 in r²SCAN, and up to 1.1 and 1.7 too low (MgO), and seven faces' affinities 0.3 and 0.4 eV off on average, and up to 0.9 and 1.2; the surface energy is untested."}, "notes": ["Layers, chains or molecules can stay where the learned potential left them, with forces under the limit, so the outer atoms' moves are unsure.", "The cut isn't flat, but goes round some atoms.", "The cut breaks only long contacts, 8.6 Sn–S (3.12 to 3.33 Å) per nm², for the two new faces together.", "The slab is bare and stoichiometric. A learned potential (PET-OMat) chose its cut and starting positions, from which r²SCAN+rVV10 relaxed it, with its middle held. A reconstruction may have been missed.", "The values leave out spin–orbit coupling.", "The remaining notes are on the crystal's structure and ground state.", "The gap in r²SCAN+rVV10 is typically 20 to 30% too narrow, by our tests."], "caution": "Some of these results are doubtful; see the notes after them.", "structure": {"cell": {"a": 8.238, "b": 8.309, "c": 11.225, "beta": 117.19}, "sites": [["Sn", "4e", 0.0059, 0.2409, 0.3932], ["Sn", "4e", 0.4503, 0.1519, 0.6955], ["Si", "4e", 0.2946, 0.7152, 0.48], ["S", "4e", 0.0652, 0.6313, 0.9139], ["S", "4e", 0.2469, 0.5364, 0.599], ["S", "4e", 0.3037, 0.6199, 0.3058], ["S", "4e", 0.4516, 0.1792, 0.3961]], "relaxed_in": "r²SCAN+rVV10", "starting_structure": "a calculated one from the Materials Project", "slab": {"atoms": 84, "thickness_A": 22.0, "surface_cell": {"a": 8.31, "b": 11.22, "gamma": 90.0}}}, "values": {"surface_energy_J_per_m2": 0.23, "ionisation_energy_eV": 5.22, "electron_affinity_eV": 3.05, "ionisation_energy_hse06_eV": 5.41, "electron_affinity_hse06_eV": 2.83, "gap_at_face_eV": 2.17, "tensile_surface_stress_averaged_over_directions_N_per_m": 0.1, "outer_atoms_move_out_from_slab_middle_A": {"Sn": -0.15}}, "ground_state": {"method": "r²SCAN+rVV10", "program": "dft", "energy_above_hull_meV_per_atom": 6, "magnetic_order": "none"}, "notes_on_the_results": {"notes": ["Those differ slightly, which adds to the error of any difference between the runs, and can by itself fail a check."]}, "run_times": {"this_property": ["The learned potential PET-OMat, first guess at the structure, which DFT may not use (28 atoms): 9 s on 4 vCPUs (AMD EPYC).", "The learned potential PET-OMat, screening and relaxations of candidate slabs, 3 runs (at most 128 atoms): from 2.2 min (1 face) to 7.2 min (13 faces) on 16 vCPUs (AMD EPYC), summing to 13 min.", "r²SCAN+rVV10 relaxation in a fixed cell, 6 runs (4 k-points, cell with vacuum): from 40 s (56 atoms, 6 steps) to 87 s (84 atoms, 6 steps) on 16 vCPUs (AMD EPYC), summing to 6.6 min.", "r²SCAN+rVV10 single point, 12 runs: from 11 s (28 atoms, 20 k-points) to 55 s (84 atoms, 4 k-points, cell with vacuum) on 16 vCPUs (AMD EPYC), summing to 5.2 min.", "r²SCAN+rVV10 single point with band energies, 4 runs: from 8 s (28 atoms, 18 k-points, bands at 1 k-point) to 2.2 min (84 atoms, 4 k-points, bands at 14 k-points, cell with vacuum) on 16 vCPUs (AMD EPYC), summing to 5.4 min.", "r²SCAN+rVV10 single point with band energies (28 atoms, 12 k-points, bands at 1 k-point): 15 s on 4 vCPUs (AMD EPYC).", "HSE06 single point with band energies (28 atoms, 18 k-points, bands at 3 k-points): 39 s on 32 vCPUs (AMD EPYC).", "HSE06 single point (56 atoms, 4 k-points, cell with vacuum): 38 min on 32 vCPUs (AMD EPYC).", "HSE06 single point (56 atoms, 4 k-points, cell with vacuum): 23 min on 16 vCPUs (AMD EPYC).", "HSE06 single point (56 atoms, 4 k-points, cell with vacuum): 2.1 min on 16 vCPUs (AMD EPYC).", "Together these used 35 vCPU-hours.", "These runs were for 3 cuts of its faces together."]}}